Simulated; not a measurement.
{"formula": "RaAm(PO4)2", "space_group": "C2/c", "property": "relaxed structure and formation energy", "method": {"name": "r²SCAN", "program": "dft", "known_error": "On compounds of Pa to Cm in our tests, with or without rVV10, it missed over 50 measured formation enthalpies by 0.07 to 0.08 eV per atom and 147 volumes by 2.2% on average."}, "notes": ["DFT took every step of the relaxation. No distortion of lower symmetry was looked for, except any that an order of spins or orbitals brings, so the crystal may be unstable against one.", "The values with spin–orbit coupling rest on a further run, with no atom moved and the spins started along c. All the others leave it out. With Pa to Cm we haven't tested the coupling's effect on the formation energy against measurement, and it can differ much between functionals and between programs.", "The hull is built from a list of measured and predicted phases of these elements, in the same method. Most of those were relaxed by a learned potential and then loosely by DFT, which in a few left the potential's cell as it was.", "In our tests the cohesive energies of Th to Cm missed by up to 1 eV per atom.", "The density takes Am's mass number as 243.", "A label such as O1 counts that element's sites, in the structure's order.", "Our list of phases has no other structure of this formula, so none was compared.", "Nearly all the compounds of Am and Ra from which the hull is built are copies of like elements' compounds, so a missing competing phase is likelier than usual.", "A partly filled 5f shell has several states in r²SCAN, and a calculation can end in one that is up to 0.1 eV per atom above the lowest, with another gap and another ranking of the magnetic orders. In our tests against measurement, r²SCAN bound trivalent americium too weakly, by about 0.8 eV for each Am atom, and tetravalent by 0.4. So it can make americium divalent where it really isn't.", "The moments on americium are the spins alone, without the orbital moment, which opposes the spin and is usually as large or larger. The real moments on americium, and their order, may be quite different, or they may vanish.", "Radium and americium have no stable isotopes, so this crystal is radioactive.", "r²SCAN can choose the wrong magnetic order, or give one to a crystal that really has none."], "caution": "Some of these results are doubtful; see the notes after them.", "structure": {"cell": {"a": 13.124, "b": 5.345, "c": 9.363, "beta": 103.03}, "sites": [["Ra", "4c", 0.25, 0.25, 0], ["Am", "4e", 0, 0.1924, 0.25], ["P", "8f", 0.0871, 0.2572, 0.6129], ["O", "8f", 0.0285, 0.1908, 0.9104], ["O", "8f", 0.1133, 0.4896, 0.1901], ["O", "8f", 0.1216, 0.272, 0.4652], ["O", "8f", 0.1455, 0.0398, 0.7069]], "relaxed_in": "r²SCAN", "before_relaxation": {"source": "a guess, made by putting other elements into another crystal's structure, with its cell estimated from like compounds, by learned potentials and a fit to DFT's volumes", "space_group": "C2/c", "cell": {"a": 12.989, "b": 5.412, "c": 9.505, "beta": 102.36}, "sites": [["Ra", "4c", 0.25, 0.25, 0], ["Am", "4e", 0, 0.1824, 0.25], ["P", "8f", 0.0883, 0.2639, 0.6111], ["O", "8f", 0.0296, 0.1798, 0.9093], ["O", "8f", 0.1064, 0.4795, 0.1837], ["O", "8f", 0.1221, 0.2859, 0.4642], ["O", "8f", 0.1534, 0.0588, 0.7063]]}}, "values": {"formation_energy_eV_per_atom": -2.887, "energy_above_hull_meV_per_atom": 0, "cohesive_energy_eV_per_atom": 5.66, "band_gap_eV": 0.59, "gap_is_direct": false, "least_direct_gap_eV": 0.63, "density_g_per_cm3": 6.84, "volume_Å3_per_atom": 13.33, "magnetic_order": "ferromagnetic", "kind_of_order_is_decided_in_this_method": false, "net_moment_μB_per_formula_unit": 5.0, "formation_energy_with_spin_orbit_eV_per_atom": -2.919, "band_gap_with_spin_orbit_eV": 0.62, "dimensions_of_bonding": 3, "is_polar": false, "nearest_neighbours_Å": {"P–O": 1.53, "Am–O": 2.31, "Ra–O": 2.86}, "neighbours": {"Ra": "14 O at 2.86 to 3.35 Å", "Am": "8 O at 2.31 to 2.52 Å [2 more O at 3.29 Å]", "P": "4 O (1 at 1.53, 1 at 1.54 and 2 at 1.55 Å)", "O1": "1 P at 1.53 Å, 1 Am at 2.52 Å and 1 Ra at 2.86 Å", "O2, O3 and O4": "1 P at 1.54 to 1.55 Å, 1 Am at 2.31 to 2.39 Å and 2 Ra at 3.00 to 3.35 Å"}, "shortest_distances_of_other_pairs_Å": {"Ra–P": 3.69}, "lowest_mixture_of_other_formulas": [{"formula": "AmPO4", "space_group": "P2_1/c", "share_of_atoms": 0.5, "formation_energy_eV_per_atom": -2.998, "structure_is_by_analogy": true}, {"formula": "Ra2P2O7", "space_group": "Pnma", "share_of_atoms": 0.458, "formation_energy_eV_per_atom": -2.963, "structure_is_by_analogy": true}, {"formula": "O2", "space_group": "C2/m", "share_of_atoms": 0.042, "formation_energy_eV_per_atom": -0.028, "structure_is_from": "the Materials Project"}], "energy_above_that_mixture_meV_per_atom": -29}, "notes_on_the_results": {"notes": ["Through its 14 O, Ra shares faces with 2 Am, edges with 6 Ra, 4 Am and 6 P, and corners with 2 P. Through its 8 O, Am shares faces with 2 Ra, edges with 4 Ra and 2 P, and corners with 4 P. Through its 4 O, P shares edges with 3 Ra and 1 Am, and corners with 1 Ra and 2 Am.", "The formation energy is relative to bcc Ra, distorted double hcp Am (antiferromagnetic in r²SCAN, unlike the real metal), black P (measured enthalpies usually start from red P or else from white P, which lies higher) and O₂ molecules.", "The relaxed crystal is itself among the listed phases, one built by analogy with a form of BaNpP₂O₈.", "The magnetic order is undecided, since the lowest states are too close to rank with confidence.", "The band gap is indirect, from a point near k = (1, 0.2, 0) to Γ. Both edges of the gap belong to the majority spin. The least direct gap within one spin lies at the zone-boundary point k = (1, 0, 0). r²SCAN puts the filled 5f levels of americium too high and the empty ones too low, so the real gap may be much wider than r²SCAN's, as it was by 1.5 to 2 eV in our tests of three dioxides. Here k is in the reciprocal axes of the conventional cell.", "Spin–orbit coupling changes the gap by at most a third, and on average narrows the direct gaps by under a third of the least one, so the bands are taken not to be inverted by it."]}, "run_times": {"relaxation_and_ground_state": ["r²SCAN single point (24 atoms, 30 k-points, spin-polarised): 76 s on 4 vCPUs (Intel Xeon).", "r²SCAN single point, 15 runs (spin-polarised): from 19 s (48 atoms, 30 k-points, light settings) to 2.4 min (48 atoms, 60 k-points) on 16 vCPUs, summing to 15 min.", "r²SCAN relaxation (24 atoms, 60 k-points, spin-polarised, 11 steps): 6.1 min on 16 vCPUs (Intel Xeon).", "r²SCAN single point with band energies, 4 runs (24 atoms, spin-polarised): from 28 s (120 k-points, bands at 28 k-points) to 2.2 min (120 k-points, bands at 142 k-points) on 16 vCPUs, summing to 5.5 min.", "r²SCAN+SOC single point with band energies, 2 runs (24 atoms, 50 k-points): 1.8 min (bands at 17 k-points) and 8.5 min (with a search for the band edges over many further k-points) on 16 vCPUs (AMD EPYC).", "Together these used 10 vCPU-hours."]}}